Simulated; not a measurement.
{"step": "Ru(CH3)Cp(CO)* → Ru(CH3)(CO)* + (Cp)*", "abbreviations": {"Cp": "cyclopentadienyl, C5H5"}, "face": "Ru(0001)", "about": "Part of a network of reactions for the thermal atomic layer deposition of Ru on itself. The slab was cut from the crystal at rev-vdW-DF2's lattice (a = 2.711, c = 4.276 Å), and is 6.4 Å thick, with its lowest 50% of atoms held. In rev-vdW-DF2's tests of this slab with Cl, CO and an adatom, a finer k-mesh than the energies' moved an energy of adsorption by up to 0.01 eV (0.5%), a wider cell (where the site was the same) by 0.01 eV (0.6%), and more held layers by 0.07 eV (3.3%), where the percentages are of those energies' mean size.", "method": "Plane-wave PAW DFT in our DFT code. rev-vdW-DF2 made the structures and vibrations, from starts that learned potentials proposed, and r²SCAN+rVV10, optB88-vdW and RPBE are single points on those structures. optB88-vdW is close kin to rev-vdW-DF2, so their agreement shows little, and RPBE has no dispersion, so it binds large fragments too weakly. A star marks what is adsorbed. Each fragment is alone in its cell on a clean face, where a film that grows is crowded and rough. Energies are electronic, with no zero-point energy unless they say so. The slab is Ru64, with its lowest 32 atoms held, in a cell of 1.02 nm² by 25 Å, with a dipole correction. Its k-mesh is 2×2 shifted for structures and 3×3 shifted for energies, which are extrapolated from a Gaussian smearing of 0.2 eV. Each energy had a search for lower electronic states. rev-vdW-DF2's also tested for a magnet, and the other methods have spin only where it found one. Wavenumbers are with the slab held still, so by the reduced mass the stretch of a bond to one of its atoms is too low, by up to about half where that atom is much the lighter. Reactants and products are each at their lowest found, and apart, from runs that aren't among those timed here. Atoms count as bonded within 1.22 times the sum of their covalent radii plus 0.1 Å, and hollows of different stacking aren't told apart.", "search": "The learned potential PET-MAD began 32 scans, and refined the lowest. Another learned potential climbed from 32 copies of the lowest tops. DFT tried 3 of the lowest paths, and a lower one may exist. Moves between sites and conformers are taken to be faster than the step. One calculator jumped between all these structures, which is the likely cause of any warning on its trajectory's energy.", "known_errors": ["Against 15 barriers of small molecules on Ru, Rh, Ir and NiAl, derived from measurements (three are those of functionals that match molecular beams, one of them RPBE), the mean absolute error was 0.41 eV (46% of the mean size) in rev-vdW-DF2, 0.50 (55%) in r²SCAN+rVV10, 0.35 (39%) in optB88-vdW and 0.16 (18%) in RPBE. On average rev-vdW-DF2 put the 7 from the gas 0.56 eV (77%) too low, the 5 splittings on the surface 0.29 eV (31%) too low and the 3 recombinations 0.28 eV (22%) too high. In rev-vdW-DF2, 29 differences between them of over 0.2 eV (0.87 on average) were 58% off, and 86% had the right sign. So rev-vdW-DF2 missed our pass mark (0.2 eV and 25%, with differences under 50% off and 85% right in sign). RPBE met it. Trends between faces are barely tested. No measured case had a halogen, a precursor or a large ligand, or was on Mo or a silicide.", "In all 26 whole reactions that were checked against tabulated enthalpies (of metal halides, carbonyls and RuO₄), all four methods put the way from the gaseous precursor to the film too far uphill, by a mean 1.6 to 1.9 eV a molecule (47% to 57% of the mean size). Their spread doesn't show this error, and how it's shared among the steps is unknown.", "A random 162 steps were searched again on PET-MAD alone, about three times as hard and from another seed. In rev-vdW-DF2 its top was over 0.1 eV lower (about 14% of a typical barrier) in 24, and that much higher in 11. Only 10 of the lower ones were converged saddles that lead to the products, and those were at most 0.5 eV lower.", "As a test of the program alone, VASP made r²SCAN+rVV10 single points on the same structures for 1099 steps of smaller fragments without spin. Its barriers differed from our DFT code's by a mean 0.004 eV (0.6% of their mean size), and by at most 0.03."], "outcome": "The top is a saddle that was converged on DFT's forces, with a negative curvature along its mode. DFT relaxations from its two sides gave the structures before and after it. Those could stop at 0.05 eV/Å, so either may be a shelf and no true minimum. It's the highest point of a path of several stages, not all of which DFT followed. The reactants are still whole on both sides of this saddle, so it only changes how they're bound. A further search went on from there towards the products, and its top lies 0.52 eV lower in rev-vdW-DF2.", "top_above_the_reactants_eV": {"r²SCAN+rVV10": 0.68, "optB88-vdW": 0.57, "RPBE": 0.73}, "reaction_energy_eV": {"r²SCAN+rVV10": -0.64, "optB88-vdW": -0.69, "RPBE": -0.58, "signs": "agree"}, "rates": {"about": "By transition-state theory, at kT/h over the highest in free energy of the top and the two sides, with no tunnelling, diffusion or count of equivalent paths. Where two fragments meet, a constant is per site, and is to be multiplied by both coverages. The adsorbate's atoms vibrate harmonically on a rigid slab, with imaginary modes and those under 50 cm⁻¹ raised to that, which understates the entropy of what is loosely bound.", "°C": [200, 300, 400], "forward": {"rev-vdW-DF2_zero_point_change_to_the_top_eV": -0.05, "rev-vdW-DF2_prefactor_over_the_top_at_300_°C_per_s": "4.4e+12", "log10_rate_constant_per_s": {"rev-vdW-DF2": [6.7, 7.8, 8.6], "r²SCAN+rVV10": [5.9, 7.1, 8.0], "optB88-vdW": [7.1, 8.1, 8.9], "RPBE": [5.3, 6.7, 7.6], "range": [1.8, 1.4, 1.3], "range_without_RPBE": [1.2, 1.0, 0.9]}}, "backward": {"rev-vdW-DF2_zero_point_change_to_the_top_eV": 0.01, "rev-vdW-DF2_prefactor_over_the_top_at_300_°C_per_s": "1.6e+11", "log10_rate_constant_per_s": {"rev-vdW-DF2": [-2.5, -0.1, 1.5], "r²SCAN+rVV10": [-3.0, -0.6, 1.2], "optB88-vdW": [-2.3, 0.0, 1.6], "RPBE": [-3.0, -0.5, 1.2], "range": [0.7, 0.6, 0.4], "range_without_RPBE": [0.7, 0.6, 0.4]}}}, "in_rev-vdW-DF2": {"apart": {"Ru(CH3)Cp(CO)*": "Ru to 3 Ru; C to 1 Ru; H to 1 Ru; C to 2 Ru; O to 1 Ru", "Ru(CH3)(CO)*": "Ru to 3 Ru; C to 1 Ru", "(Cp)*": "C to 1 Ru (×5)"}, "along_the_path": {"before": {"eV_against_the_top_on_the_structures_mesh": -0.42, "parting_Ru1–C12_Å": 2.29, "bonded": "Ru to 4 Ru; C to 2 Ru; H to 1 Ru; C to 1 Ru (×2); C to 3 Ru; O to 1 Ru"}, "top": {"eV_against_the_top_on_the_structures_mesh": 0.0, "parting_Ru1–C12_Å": 2.16, "bonded": "Ru to 3 Ru; C to 1 Ru (×2); C to 3 Ru; O to 1 Ru"}, "after": {"eV_against_the_top_on_the_structures_mesh": -0.51, "parting_Ru1–C12_Å": 2.17, "bonded": "Ru to 3 Ru; C to 3 Ru (×2); H to 1 Ru; C to 1 Ru (×2); O to 1 Ru"}}, "at_the_top": {"bonds_to_the_slab_Å": {"Ru1–Ru(s)": [2.45, 2.68, 2.87], "C6–Ru(s)": [2.21], "C14–Ru(s)": [2.28], "C16–Ru(s)": [2.08, 2.4, 2.42], "O17–Ru(s)": [2.27]}, "own_bonds_Å": {"Ru1–C2": 2.11, "C6–C8": 1.43, "Ru1–C10": 2.17, "C8–C10": 1.43, "Ru1–C12": 2.16, "C10–C12": 1.45, "C6–C14": 1.47, "C12–C14": 1.49, "Ru1–C16": 1.96, "C16–O17": 1.24}, "bader_charge_e": -0.59, "bader_charges_e": {"Ru1": 0.53, "C2": -0.2, "C6": -0.14, "C8": -0.05, "C10": -0.14, "C12": -0.11, "C14": -0.17, "C16": 0.47, "O17": -1.08}, "work_function_eV": {"clean": 5.3, "with_it": 4.45}, "d_band_centre_of_the_bonded_atoms_when_clean_eV": -1.46, "largest_move_of_a_slab_atom_Å": 0.21, "wavenumbers_cm-1": "27i 63 74 98 125 136 163 168 174 181 231 255 293 355 386 413 469 495 538 583 643 717 735 747 758 769 803 841 866 929 944 1009 1023 1033 1139 1196 1234 1284 1328 1356 1376 1404 1453 2850 2917 2938 2999 3040 3080 3101 3117", "structure_Å": "Ru1 0.00 0.00 2.10; C2 -0.67 1.34 3.58; H3 -1.66 0.96 3.89; H4 0.03 1.31 4.44; H5 -0.75 2.37 3.21; C6 0.12 -3.43 2.26; H7 0.03 -4.52 2.25; C8 -0.76 -2.63 3.05; H9 -1.79 -2.91 3.30; C10 -0.05 -1.53 3.63; H11 -0.35 -1.06 4.57; C12 1.26 -1.49 3.01; H13 2.14 -1.02 3.45; C14 1.40 -2.71 2.17; H15 2.35 -3.27 2.19; C16 1.33 1.38 1.68; O17 2.34 1.87 2.21; Ru(s) -1.20 -0.33 0.00; Ru(s) 1.61 -0.33 -0.02; Ru(s) 0.18 2.02 0.07; Ru(s) 0.23 -2.62 0.21; Ru(s) 2.94 2.05 0.03"}}, "run_times": ["a search for a fragment's poses with the learned potential PET-MAD (81 atoms): 737 s on 16 vCPUs (AMD EPYC).", "a search for a step's saddles with the learned potential PET-MAD, 2 runs (81 atoms): 1,298 to 1,618 s each on 16 vCPUs (AMD EPYC).", "rev-vdW-DF2 search for a saddle and its ends in our DFT code, with the learned potential PET-MAD choosing the steps, 2 runs (81 atoms): 1,858 to 11,456 s each on 16 vCPUs (AMD EPYC, Intel Xeon).", "rev-vdW-DF2 relaxation of a slab in our DFT code (64 atoms): 29 s on 16 vCPUs (AMD EPYC).", "rev-vdW-DF2 single point on a slab in our DFT code, with a search for lower electronic states, 3 runs (64 to 81 atoms): 18 to 1,200 s each on 16 vCPUs (AMD EPYC, Intel Xeon).", "r²SCAN+rVV10 single point on a slab in our DFT code, with a search for lower electronic states, 2 runs (64 to 81 atoms): 115 to 152 s each on 16 vCPUs (AMD EPYC).", "optB88-vdW single point on a slab in our DFT code, with a search for lower electronic states, 2 runs (64 to 81 atoms): 35 to 80 s each on 16 vCPUs (AMD EPYC).", "RPBE single point on a slab in our DFT code, with a search for lower electronic states, 2 runs (64 to 81 atoms): 31 to 69 s each on 16 vCPUs (AMD EPYC, Intel Xeon).", "searches for saddles and their ends with a learned potential, and not DFT (81 atoms): 8 s on one shared H100.", "rev-vdW-DF2 force constants of an adsorbate by finite differences in our DFT code, 3 runs (81 atoms): 420 to 746 s each on 16 vCPUs (AMD EPYC)."]}